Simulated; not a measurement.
{"formula": "KCuTeS3", "space_group": "Cmcm", "property": "spin–orbit splittings at the band edges", "method": {"name": "r²SCAN with spin–orbit coupling", "program": "dft", "known_error": "In our tests on 11 semiconductors with no atom heavier than tellurium, r²SCAN's split-off energies were typically 5% under the measured ones (in Carrier and Wei, arXiv:cond-mat/0403409), while its gaps are usually too narrow, and its spin splittings have had only one test against measurement (Sakano et al., arXiv:1205.3005)."}, "notes": ["The bands, and so the gap, were made self-consistent with spin–orbit coupling, with no atom moved.", "The crystal has an inversion, which with time reversal keeps every level twofold, so no band's spins are split.", "Coordinates of k are in the reciprocal axes of the conventional cell.", "The remaining notes are on the crystal's structure and ground state.", "The ground state's two gaps alone don't show whether spin–orbit coupling has inverted the bands.", "r²SCAN puts Cu's and Ag's filled d levels too high, so such a compound's gap is typically 0.6 to 1.1 eV too narrow, and can close."], "values": {"r²SCAN_gap_without_the_coupling_eV": 0.08, "r²SCAN_gap_with_the_coupling_eV": 0.06, "valence_top_at": "zone-boundary point k = (0, 1, 0)", "conduction_bottom_at": "zone-boundary point k = (0.5, 0.5, 0)", "valence_spin_splitting_meV": 0, "valence_spin_splitting_coefficient_α_eV_Å": 0, "conduction_spin_splitting_meV": 0, "conduction_spin_splitting_coefficient_α_eV_Å": 0}, "structure": {"cell": {"a": 3.874, "b": 13.873, "c": 10.263}, "sites": [["K", "4c", 0, 0.2613, 0.25], ["Cu", "4c", 0, 0.5431, 0.25], ["Te", "4a", 0, 0, 0], ["S", "4c", 0, 0.944, 0.25], ["S", "8f", 0, 0.3726, 0.5541]], "relaxed_in": "r²SCAN", "starting_structure": "a calculated one from the Alexandria database"}, "ground_state": {"method": "r²SCAN", "program": "dft", "energy_above_hull_meV_per_atom": 88, "magnetic_order": "none"}, "notes_on_the_results": {"notes": ["Without the coupling, neither edge is a threefold level that lies clear of the other bands, so no split-off energy is given."]}, "run_times": {"this_property": ["r²SCAN+SOC single point with band energies (12 atoms, 120 k-points, with a search for the band edges over many further k-points): 15 s on 16 vCPUs (Intel Xeon)."]}}